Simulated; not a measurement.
{"formula": "PbO", "space_group": "Pbcm", "property": "point defect", "of": {"defect": "Tl on Pb's site"}, "method": {"name": "r²SCAN+rVV10 supercell at one k-point, searched from several starting structures in PBEsol, corrected for its size, and set against HSE06's band edges", "program": "VASP 6.6.1, with our DFT code for the band edges and the permittivity, and pydefect 0.10.1 for the correction", "known_error": "Twenty-four acceptors' levels were 0.26 eV from measured ones on average, and mostly too deep, and localised holes were up to 0.8 eV too deep; formation energies were 0.5 eV off for Schottky and Frenkel pairs, nearly all in halides, and a like calculation of neutral oxygen vacancies was 0.8 eV off."}, "notes": ["Charges from +1 to −1 were calculated, in a supercell of 64 atoms whose images lie 11.1 Å apart. There, at one mean-value k-point, away from Γ, VASP relaxed seven defect structures with PBEsol, and then, with r²SCAN+rVV10, the best at each charge that the defect held. A relaxation stops, often at its first step in the second functional, once it is predicted to gain under 4 meV more in the first or 8 meV in the second, and that gain is counted. One that runs out of steps may have up to 50 meV left. The size correction (after Kumagai and Oba) uses a static permittivity of 9 to over 200 by axis.", "Spin–orbit coupling is left out, and could move a level in the 6p shell of Tl by half an eV or more, though hardly one in its 6s shell.", "The remaining notes are on the crystal's structure and ground state.", "The gap in r²SCAN+rVV10 is typically 20 to 30% too narrow, by our tests.", "With spin–orbit coupling a gap in r²SCAN+rVV10 is usually too narrow, so it needn't be nearer the real one than the gap without."], "caution": "Some of these results are doubtful; see the notes after them.", "structure": {"cell": {"a": 5.93, "b": 5.509, "c": 4.706}, "sites": [["Pb", "4d", 0.2298, 0.0109, 0.25], ["O", "4d", 0.1329, 0.407, 0.25]], "relaxed_in": "r²SCAN+rVV10", "starting_structure": "a measured one from the Crystallography Open Database"}, "values": {"host_band_gap_eV": 2.96, "stable_charges": [1, 0, -1], "transition_levels": [{"charges": "+1/0", "above_valence_band_eV": null, "below_conduction_band_eV": null}, {"charges": "0/-1", "above_valence_band_eV": 0.94, "below_conduction_band_eV": 2.02, "kind": "hole localised at the defect"}], "formation_energy_with_fermi_level_at_valence_band_top_eV": {"+1": -0.05, "0": 0.8, "-1": 1.74}, "formation_energy_with_fermi_level_in_mid_gap_eV": 0.26, "growth_for_these_energies": {"favours_the_defect": "most", "chemical_potentials_from_elements_at_0_K_eV": {"Tl": -0.51, "Pb": -1.43}, "in_equilibrium_with": ["O₂ gas at 1000 K and 1 bar", "solid Tl₄O₃ from the Materials Project"]}, "unpaired_electrons": {"+1": 0, "0": 1, "-1": 0}}, "ground_state": {"method": "r²SCAN+rVV10", "program": "our DFT code", "energy_above_hull_meV_per_atom": 0, "magnetic_order": "none"}, "notes_on_the_results": {"notes": ["Aligned by the mean electrostatic potential, HSE06's valence-band top lies 0.39 eV below r²SCAN+rVV10's, and its conduction-band bottom 0.15 eV above r²SCAN+rVV10's, whose gap is 2.42 eV with the supercell's settings. These values leave out spin–orbit coupling, which narrows the ground state's gap by 0.12 eV. Unless it is said below, a deep level stays put while those edges move, so its depth changes by that edge's shift.", "The level (+1/0) isn't settled, since if the localised hole comes out too deep, it comes out too near the valence band. The crossing (+1/−1) doesn't depend on that, and lies 0.89 eV above the valence-band top. At the level (0/−1) the hole is localised on a single Tl (one with 4 O neighbours). Its energy is taken from the orbital that it empties, in the distorted cell with that orbital filled, since r²SCAN would spread it out, and moves with the valence-band top from r²SCAN to HSE06. In our tests holes that spread this far over their neighbours came out 0.2 to 0.3 eV too deep in a cell of the usual size.", "At a charge of −1, it has 4 O at 2.49 to 2.63 Å, where Pb had 4 O at 2.23 to 2.46 Å. At a charge of +1, it has 4 O at 2.14 to 2.21 Å, where Pb had 4 O at 2.23 to 2.46 Å, and lies 0.4 Å off the site. At a charge of 0 the defect has the localised hole. 38% of its orbital is on one Tl, with 43% in all on four O nearby. The Tl's 4 bonds to O, of 2.49 to 2.63 Å, shorten by 0.21 Å. The Tl moves 0.32 Å relative to those neighbours.", "The following capture's numbers are only for information, and aren't settled, since the carrier is loosely trapped, and in GaN such a one's emission came out 0.8 eV too low. At a charge of 0 the defect can capture an electron from the conduction-band bottom, which frees 2.02 eV. The atoms then move, by 5.2 amu^½ Å in mass-weighted distance, and give 0.81 eV to phonons, so the emission peaks at 1.21 eV. Of that relaxation, 0.24 eV is the correction for the cell's size, mostly for the ions' polarisation beyond it. The motion and its forces are only those within the cell. By the forces that set off that motion, the phonons' mean energy is 38 meV, and so the Huang–Rhys factor is 21. That makes the band 0.42 eV wide at half its height in the cold, and 0.52 eV at 300 K. The two states' parabolas cross 0.45 eV up, which is the classical barrier to capture without light. Any error in HSE06's gap passes into these energies.", "By this method a hole also traps itself in the perfect crystal, by perhaps 0.28 eV, so no more than the rest of its depth binds it to the defect.", "These numbers aren't settled, and are only for information. Counted from the valence-band top, the runs put the level (+1/0) at 0.85 eV.", "O₂ is taken as no richer than at 1000 K and 1 bar, and all else is at 0 K. With the Fermi level less than 0.05 eV above the valence-band top, or less than 1.22 eV below the conduction-band bottom, its energy is below zero, so it would form until it had pushed the Fermi level back.", "The charge 0 is stable by only 0.05 eV, which is within this method's error, so it may not be stable at all. Only the nearest neighbours are listed, so longer bonds may be left out. In such a compound of Pb, HSE06's gap may be too wide as well as too narrow, and the levels' depths err with it. The edges' error also passes into the formation energies of charged states, and of those with a shallow or localised carrier."]}, "run_times": {"this_property": ["Our DFT code, r²SCAN single point, 2 runs (8 atoms): 4 s (240 k-points) and 5 s (72 k-points) on 4 vCPUs (AMD EPYC 9R45).", "Our DFT code, r²SCAN single point with band energies, 5 runs (8 atoms): from 4 s (72 k-points, bands at 15 k-points) to 12 s (72 k-points, bands at 49 k-points) on 4 vCPUs, summing to 36 s.", "Our DFT code, HSE06 single point with band energies (8 atoms, 64 k-points, bands at 5 k-points): 53 s on 16 vCPUs (AMD EPYC).", "Our DFT code, r²SCAN DFPT Γ-point phonons, permittivity and Born charges with their ground state (8 atoms, 96 k-points, further k-points of its own for the field's response): 20 s on 16 vCPUs (AMD EPYC).", "Our DFT code, r²SCAN DFPT Γ-point phonons with their ground state (8 atoms, 384 k-points): 33 s on 16 vCPUs (AMD EPYC).", "pydefect, finite-size charge corrections, 13 runs: 2 to 5 s each on 4 vCPUs (AMD EPYC), summing to 48 s.", "Its runs, timed or not, include those on the perfect crystal, and any on an element, but not those behind its hull of competing phases."]}}